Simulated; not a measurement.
{"material": "amorphous Hf₈₀Y₁₁Mg₉ oxide", "family": "amorphous high-κ oxides", "design": {"base": "Hf", "second": "Y", "second_percent": 11, "third": "Mg", "third_percent": 9, "fourth": null, "fourth_percent": 0, "nitrogen": 0}, "nominal_atomic_percent": {"Hf": 28.02, "Mg": 3.15, "O": 64.97, "Y": 3.85}, "method": "One cell of this glass, which learned potentials quenched from the melt and DFT then relaxed. One cell's values scatter about the glass's. Springs kept the hot anions from pairing. So fast a quench leaves more disorder than a real glass has, and the composition may really crystallise or unmix. VASP then calculated the cells in r²SCAN+rVV10 at one k-point, without spin. A cell counts as relaxed if no force is over 0.15 eV/Å. A learned potential proposes how the ions follow a strain or a field, and directions in which it slides are pinned. That can leave one cell's modulus a fifth too high. The moduli are Voigt's averages, an upper bound. Neighbours are counted within 1.32 times the cation's usual distance to its three nearest anions, and their means are over the cations. The mean bond length averages each kind of bond's median. The formation energy is from the elements' crystals and molecules, whose runs had their own cutoff and k-meshes, with no correction. The electrons' responses are plain r²SCAN's. The spectrum is of independent electrons on a finer mesh, with the empty bands raised by HSE06's shift. Tauc's line is fitted where α is 30,000 to 200,000 per cm, and no gap is given where it ends well below the cells' lowest transitions. The index is at 633 nm, from ε∞ in a finite field, with that spectrum's dispersion.", "check_against_measurements": {"summary": "Against measurements on dense films and bulk glasses of oxides and oxynitrides, this method's mean error, and its root-mean-square error in a change, were: density 1% low and 5% (45 cases); Young's modulus 18% low and 21% (29 cases); index 1% high and 3% (34 cases); dielectric constant κ 3% low and 37% (76 cases); Tauc gap 13% low and 23% (31 cases, and 1 with no value). Over amorphous materials of all sorts, they were 1% high and 2% for 50 bond lengths, and 1% high and 13% for 53 coordination numbers. No formation energy or thermal conductivity was compared.", "properties": {"density": {"bar": "met", "least_change_taken_as_resolved": "12%"}, "Young's modulus": {"bar": "missed, with an error in a change of 21% (23% among films), against a bar of 11% and 64% for predicting no change", "least_change_taken_as_resolved": "26%"}, "refractive index": {"bar": "missed, with an error in a change of 4.1% among films, against a bar of 3.5% and 19% for predicting no change", "least_change_taken_as_resolved": "7%"}, "dielectric constant κ": {"bar": "missed, with an error in a change of 37% (45% among films), against a bar of 15% and 90% for predicting no change", "least_change_taken_as_resolved": "57%"}, "Tauc gap": {"bar": "missed, with an error in a change of 23%, against a bar of 9% and 39% for predicting no change", "least_change_taken_as_resolved": "26%"}, "mean bond length": {"bar": "missed, with an error in a change of 2.7% among films, against a bar of 2% and 22% for predicting no change", "least_change_taken_as_resolved": "4%"}, "mean coordination number": {"bar": "missed, with an error in a change of 13% (15% among films), against a bar of 10% and 69% for predicting no change", "least_change_taken_as_resolved": "17%"}}}, "atoms_in_the_cell": {"Hf": 28, "Mg": 3, "O": 65, "Y": 4}, "density_g_per_cm3": 8.384, "youngs_modulus_gpa": 116.821, "mean_coordination": 6.143, "mean_bond_length_angstrom": 2.116, "formation_energy_ev_per_atom": -3.691, "static_dielectric_constant": 16.582, "refractive_index": 2.025, "tauc_gap_ev": 5.578, "bulk_modulus_gpa": 102.061, "shear_modulus_gpa": 44.615, "electronic_dielectric_constant": 3.987, "hse06_gap_between_levels_at_gamma_ev": 5.429, "failures": [], "structure_from_the_learned_potential": {"cubic_cell_side_angstrom": 10.883, "positions_angstrom": {"Hf": [[6.085, 9.718, 0.262], [5.199, 7.019, 9.684], [9.287, 9.418, 7.512], [7.245, 5.177, 4.04], [2.081, 1.081, 3.825], [1.85, 6.738, 3.304], [10.695, 1.517, 1.736], [4.821, 7.021, 5.349], [5.675, 7.084, 2.07], [0.905, 0.042, 9.41], [10.752, 9.769, 4.706], [10.078, 3.814, 4.204], [2.311, 8.244, 0.062], [8.566, 6.934, 10.587], [3.242, 1.154, 0.453], [5.953, 3.941, 10.089], [8.693, 1.241, 10.205], [0.587, 4.946, 0.784], [10.612, 6.58, 6.061], [5.218, 4.104, 6.979], [6.943, 9.481, 4.173], [5.015, 1.701, 4.113], [4.193, 4.084, 2.023], [2.133, 8.255, 7.494], [9.407, 7.334, 2.839], [10.218, 3.984, 8.658], [7.686, 6.528, 7.458], [5.515, 9.659, 7.396]], "Mg": [[7.469, 2.49, 1.913], [3.488, 9.336, 4.24], [10.733, 1.769, 6.521]], "O": [[9.731, 5.269, 10.497], [7.487, 10.004, 6.853], [0.937, 3.87, 9.966], [5.742, 7.416, 7.352], [10.63, 3.441, 2.172], [5.258, 5.524, 0.589], [1.114, 0.6, 7.54], [8.764, 1.149, 1.419], [3.988, 7.433, 3.383], [1.817, 10.186, 4.792], [6.736, 0.57, 4.444], [4.977, 0.361, 0.55], [5.206, 9.195, 5.336], [7.449, 2.881, 10.845], [5.637, 2.612, 2.468], [9.496, 8.043, 1.011], [1.166, 8.91, 9.227], [9.428, 5.433, 7.447], [3.41, 3.38, 7.484], [5.924, 2.908, 5.514], [7.079, 5.784, 9.368], [6.686, 5.396, 6.05], [0.81, 5.245, 4.793], [1.791, 8.145, 1.991], [9.189, 5.733, 4.533], [6.731, 7.657, 0.243], [3.277, 1.601, 5.433], [5.479, 0.734, 7.349], [6.394, 3.16, 8.287], [7.743, 6.278, 2.245], [0.735, 2.427, 4.678], [9.757, 10.62, 9.006], [3.47, 9.754, 7.492], [5.485, 9.052, 9.32], [1.903, 1.73, 1.845], [2.892, 7.744, 5.589], [4.684, 5.157, 8.832], [0.125, 0.232, 3.201], [8.901, 9.131, 3.781], [0.651, 3.552, 7.281], [4.24, 3.127, 0.177], [6.558, 7.32, 4.195], [0.205, 8.623, 6.655], [6.265, 9.169, 2.331], [0.02, 6.118, 2.329], [3.874, 0.202, 3.28], [2.136, 10.301, 0.234], [9.759, 0.002, 6.034], [9.115, 2.351, 8.486], [3.274, 7.342, 9.006], [2.419, 5.153, 2.094], [2.554, 1.381, 9.55], [8.795, 7.688, 6.278], [4.311, 8.006, 0.544], [10.754, 1.332, 10.655], [5.402, 5.267, 3.174], [0.168, 7.744, 4.258], [8.638, 7.892, 8.85], [8.199, 3.622, 3.31], [9.185, 2.809, 5.661], [3.388, 3.073, 3.576], [1.591, 6.339, 10.672], [7.449, 10.665, 10.187], [3.983, 5.266, 5.749], [1.269, 6.311, 7.403]], "Y": [[2.293, 3.784, 5.583], [3.292, 1.122, 7.528], [2.427, 5.077, 8.837], [7.474, 1.565, 6.507]]}}, "structure_relaxed_by_dft": {"cubic_cell_side_angstrom": 10.86, "positions_angstrom": {"Hf": [[6.09, 9.705, 0.275], [5.185, 7.013, 9.669], [9.251, 9.392, 7.483], [7.22, 5.146, 4.039], [2.073, 1.087, 3.805], [1.855, 6.735, 3.334], [10.665, 1.488, 1.716], [4.808, 6.995, 5.328], [5.676, 7.097, 2.073], [0.907, 0.035, 9.394], [10.728, 9.757, 4.702], [10.066, 3.819, 4.164], [2.31, 8.226, 0.078], [8.549, 6.92, 10.574], [3.246, 1.15, 0.468], [5.95, 3.936, 10.064], [8.673, 1.229, 10.163], [0.598, 4.93, 0.804], [10.578, 6.556, 6.051], [5.208, 4.081, 6.964], [6.945, 9.45, 4.225], [5.003, 1.706, 4.093], [4.189, 4.095, 2.015], [2.112, 8.222, 7.484], [9.383, 7.323, 2.843], [10.202, 3.979, 8.657], [7.663, 6.506, 7.455], [5.498, 9.63, 7.385]], "Mg": [[7.46, 2.475, 1.895], [3.482, 9.323, 4.221], [10.696, 1.783, 6.52]], "O": [[9.724, 5.261, 10.471], [7.452, 9.938, 6.734], [0.946, 3.844, 9.967], [5.73, 7.411, 7.343], [10.602, 3.415, 2.152], [5.258, 5.517, 0.597], [1.103, 0.595, 7.52], [8.731, 1.113, 1.397], [3.983, 7.439, 3.374], [1.817, 10.172, 4.797], [6.717, 0.57, 4.407], [4.997, 0.38, 0.574], [5.171, 9.164, 5.328], [7.46, 2.891, 10.811], [5.634, 2.642, 2.453], [9.474, 8.045, 1.017], [1.166, 8.874, 9.218], [9.403, 5.416, 7.437], [3.406, 3.357, 7.475], [5.938, 2.925, 5.471], [7.076, 5.768, 9.369], [6.647, 5.401, 6.043], [0.804, 5.235, 4.782], [1.764, 8.127, 1.996], [9.16, 5.723, 4.531], [6.723, 7.653, 0.244], [3.291, 1.603, 5.41], [5.474, 0.736, 7.316], [6.395, 3.147, 8.269], [7.722, 6.264, 2.245], [0.73, 2.425, 4.669], [9.735, 10.577, 8.988], [3.462, 9.713, 7.471], [5.46, 9.038, 9.314], [1.883, 1.737, 1.827], [2.848, 7.704, 5.556], [4.693, 5.148, 8.797], [0.125, 0.22, 3.193], [8.892, 9.115, 3.788], [0.657, 3.555, 7.273], [4.216, 3.135, 0.169], [6.555, 7.308, 4.2], [0.187, 8.605, 6.656], [6.28, 9.155, 2.346], [0.006, 6.09, 2.344], [3.861, 0.208, 3.249], [2.126, 10.282, 0.251], [9.723, 0.022, 6.028], [9.118, 2.337, 8.446], [3.271, 7.319, 8.985], [2.414, 5.154, 2.111], [2.57, 1.351, 9.53], [8.762, 7.662, 6.262], [4.305, 8.007, 0.558], [10.727, 1.335, 10.614], [5.369, 5.282, 3.201], [0.167, 7.73, 4.261], [8.603, 7.885, 8.832], [8.188, 3.614, 3.279], [9.16, 2.821, 5.626], [3.372, 3.06, 3.552], [1.602, 6.318, 10.655], [7.4, 10.654, 10.092], [3.956, 5.249, 5.751], [1.258, 6.285, 7.4]], "Y": [[2.289, 3.773, 5.583], [3.283, 1.106, 7.504], [2.43, 5.05, 8.831], [7.477, 1.551, 6.46]]}}, "run_times": ["melt and quench on the learned potential PET-MAD-S 1.6 (with VASP's single points, to correct its pressure), 6 runs (100 atoms): 5,069 to 8,633 s each on 4 vCPUs (AMD EPYC).", "r²SCAN+rVV10 relaxation in VASP, 6 runs (100 atoms): 378 to 617 s each on 16 vCPUs (AMD EPYC, Intel Xeon).", "r²SCAN response to a field in VASP, 4 runs (100 atoms): 1,768 to 2,447 s each on 16 vCPUs (AMD EPYC, Intel Xeon).", "r²SCAN+rVV10 force constants in VASP, 4 runs (100 atoms): 611 to 1,098 s each on 16 vCPUs (AMD EPYC).", "r²SCAN+rVV10 elastic constants in VASP, 6 runs (100 atoms): 867 to 2,503 s each on 16 vCPUs (AMD EPYC, Intel Xeon).", "HSE06 levels in VASP, 4 runs (100 atoms): 309 to 402 s each on 16 vCPUs (AMD EPYC, Intel Xeon).", "r²SCAN optical spectrum in VASP, 4 runs (100 atoms): 569 to 1,016 s each on 16 vCPUs (AMD EPYC, Intel Xeon)."]}